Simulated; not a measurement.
{"formula": "LiPbRu2O8", "space_group": "C2/m", "property": "magnetic ground state among collinear orders", "method": {"name": "r²SCAN", "program": "dft", "known_error": "On oxides and halides that come out as metals without a U in our tests, it told rightly whether a magnet has a net moment or is an antiferromagnet in 25 of 44, and gave moments to 32 of 38 that have no magnetic order. Its competing phases and elements may have used any of our builds. Put on one zero, their energies agreed within 0.13 meV per atom in nine of ten, but about one magnetic run in fifty ended in another state."}, "notes": ["The moments are spins alone, and a site's is that within a sphere whose radius is about 0.4 of its atom's shortest bond. That holds only a third to three quarters of a 4d or 5d ion's spin.", "A label such as O1 counts that element's sites, in the structure's order.", "The values with spin–orbit coupling rest on a further run, with no atom moved and the spins started along c. All the others leave it out.", "The polarisation is averaged over about 0.1 eV.", "Without a U, r²SCAN can turn an insulating oxide or halide with moments into a metal.", "The magnetic orders were compared without spin–orbit coupling, which is strong on Ru, and can change which is lowest.", "r²SCAN can give a metal moments that are too large, or that the real one lacks, and can choose the wrong order."], "caution": "Some of these results are doubtful; see the notes after them.", "values": {"magnetic_order": "ferromagnetic", "kind_of_order_is_decided_in_this_method": true, "net_moment_μB_per_formula_unit": 3.0, "magnetisation_T": 0.19, "site_moments_μB": {"Ru": 0.59, "O1": 0.16, "O2": 0.15, "O3": 0.09}, "spin_polarisation_at_fermi_level_percent": 100, "whole_band_gap_of_the_insulating_spin_eV": 1.69, "with_spin_orbit": {"sizes_of_spin_moments_μB": {"Ru": 0.58, "O": 0.12}, "net_spin_moment_μB_per_formula_unit": 2.98}, "without_it_on_the_same_k_points": {"sizes_of_spin_moments_μB": {"Ru": 0.59, "O": 0.12}, "net_spin_moment_μB_per_formula_unit": 3.0}, "list_of_orders": [{"order": "parallel spins", "energy_meV_per_magnetic_atom": 0}, {"order": "spins opposed in all of the Ru–Ru pairs at 3.93 Å, none at 4.54 Å and all at 4.74 Å", "energy_meV_per_magnetic_atom": 4.7}, {"order": "spins opposed in half of the Ru–Ru pairs at 3.93 Å, none at 4.54 Å and none at 4.74 Å", "energy_meV_per_magnetic_atom": 12.8}, {"order": "spins opposed in none of the Ru–Ru pairs at 3.93 Å, all at 4.54 Å and half at 4.74 Å", "energy_meV_per_magnetic_atom": 19.1}]}, "structure": {"cell": {"a": 8.59, "b": 5.871, "c": 7.191, "beta": 91.94}, "sites": [["Li", "2a", 0, 0, 0], ["Pb", "2c", 0, 0, 0.5], ["Ru", "4i", 0.3702, 0, 0.22], ["O", "4i", 0.2339, 0, 0.0408], ["O", "4i", 0.2855, 0, 0.4396], ["O", "8j", 0.0171, 0.2491, 0.7805]], "relaxed_in": "r²SCAN", "starting_structure": "a calculated one from the Alexandria database"}, "ground_state": {"method": "r²SCAN", "program": "dft", "energy_above_hull_meV_per_atom": 99}, "notes_on_the_results": {"notes": ["By their coarse meshes of k-points, the list's energies can be several meV off.", "This is the lowest state found from 14 collinear starts. The list's distances and energies, per Ru, are from rougher runs with fewer k-points, on the structure relaxed from parallel spins. With the full k-points, and relaxed only where that promised a gain, the best other state lies 4.8 meV per Ru higher. The list leaves out further states, from +20 up.", "It is a half-metal, with its gap in the minority spin."]}}